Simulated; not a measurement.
{"formula": "NiPd12Pt3", "space_group": "P4/mmm", "property": "electric field gradients and quadrupole couplings", "method": {"name": "r²SCAN", "program": "dft", "known_error": "In our tests on 74 crystals, none a known magnet or with a U, 83 quadrupole couplings lay typically 10% from the measured ones, but small ones can be far off, and in four salts with nearly degenerate d orbitals Fe's Mössbauer splittings were mostly 1.6 to 3 times too large."}, "notes": ["Spin–orbit coupling is left out, which can move the gradients at and beside Pt. In our tests it moved some heavy elements' by next to nothing, and Bi's in Bi₂Se₃ by over half.", "The gradients are those of the magnetic state, whose order, uneven filling of the orbitals or slight distortion can give a site a gradient or an asymmetry that the structure's symmetry forbids.", "The remaining notes are on the crystal's structure and ground state.", "r²SCAN can give a metal moments that are too large, or that the real one lacks, and can choose the wrong order."], "caution": "Some of these results are doubtful; see the notes after them.", "values": {"sites": null}, "structure": {"cell": {"a": 3.892, "c": 15.61}, "sites": [["Ni", "1a", 0, 0, 0], ["Pd", "1c", 0.5, 0.5, 0], ["Pd", "1d", 0.5, 0.5, 0.5], ["Pd", "2h", 0.5, 0.5, 0.2459], ["Pd", "4i", 0, 0.5, 0.1192], ["Pd", "4i", 0, 0.5, 0.3734], ["Pt", "1b", 0, 0, 0.5], ["Pt", "2g", 0, 0, 0.2472]], "relaxed_in": "r²SCAN", "starting_structure": "a calculated one from the Alexandria database"}, "ground_state": {"method": "r²SCAN", "program": "dft", "energy_above_hull_meV_per_atom": 28, "magnetic_order": "ferromagnetic"}, "notes_on_the_results": {"notes": ["The gradients are for atoms at rest. Vzz is the tensor's principal value of largest size, in 10²¹ V/m², and η its asymmetry. A site's number counts its element's sites in the structure's order. None is given as a value, since a gradient at Pt didn't settle.", "The gradient at Pt1 didn't settle, since its Vzz of about −0.48 changes by 0.14 on a coarser mesh of k-points.", "At Pt2, Vzz = −1.79 along c and η = 0.", "By Löwdin's projections, Pt2's d orbitals hold 8.99 electrons, and dxy + dx²−y² − (dxz + dyz)/2 − dz² is −0.03, with z along the axis of Vzz. These counts move charge from anions to cations, so they compare only between sites with like neighbours, and to about 0.03 electron. A positive imbalance makes Vzz more positive, but uneven p orbitals, which aren't counted, often outweigh it.", "Vzz at other sites: Ni +2.69, Pd1 −0.09, Pd2 −1.65, Pd3 −1.36, Pd4 −0.47, Pd5 −0.83.", "At another element's site that isn't called unsure, a coarser mesh of k-points may change the gradient by up to a quarter, or by 0.04 × 10²¹ V/m² where it is small."]}, "run_times": {"this_property": ["r²SCAN single point with electric field gradients, 2 runs (16 atoms, spin-polarised, 800 eV cutoff): 2.9 min (392 k-points) and 4.8 min (768 k-points) on 16 vCPUs (Intel Xeon).", "r²SCAN single point (16 atoms, 1,152 k-points, spin-polarised): 2.9 min on 16 vCPUs (Intel Xeon).", "Together these used 2.8 vCPU-hours."]}}